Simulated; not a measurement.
{"formula": "SrMo2(PO4)3", "space_group": "P-1", "property": "band gap and magnetic moments under pressure", "method": {"name": "r²SCAN+U (U = 2.7 eV on Mo), from cells of slightly less and more volume with the shape and atoms relaxed, at 0 K", "program": "dft", "known_error": "In our tests of r²SCAN on nine mostly stiff crystals without moments, the gap's dE/d ln V was on average 1.0 eV from the measured one and its dE/dP 7 meV per GPa, though a soft crystal's error per GPa can be many times that, and those tests say nothing of a magnet's slopes."}, "notes": ["The remaining notes are on the crystal's structure and ground state.", "The gap in r²SCAN+U may be too narrow, but a U on Mo or W can also open a gap in a crystal that is really a metal.", "r²SCAN+U can choose the wrong magnetic order, or give one to a crystal that really has none.", "With a U, an order of the d orbitals can distort a crystal far more than it really does."], "caution": "Some of these results are doubtful; see the notes after them.", "values": {"gap_slope_with_pressure_meV_per_GPa": null, "gap_slope_with_log_volume_eV": null, "least_direct_gap_slope_with_log_volume_eV": -1.92, "log_moment_slope_with_log_volume": 0.0, "hydrostatic_bulk_modulus_GPa": 51.3}, "structure": {"cell": {"a": 8.557, "b": 8.59, "c": 9.138, "alpha": 62.22, "beta": 89.88, "gamma": 60.33}, "sites": [["Sr", "1a", 0, 0, 0], ["Sr", "1f", 0.5, 0, 0.5], ["Mo", "2i", 0.1462, 0.7071, 0.4432], ["Mo", "2i", 0.3534, 0.2961, 0.0561], ["P", "2i", 0.039, 0.5019, 0.252], ["P", "2i", 0.2465, 0.7912, 0.7527], ["P", "2i", 0.459, 0.7875, 0.251], ["O", "2i", 0.0057, 0.3826, 0.4239], ["O", "2i", 0.1025, 0.0036, 0.7353], ["O", "2i", 0.1035, 0.6327, 0.2715], ["O", "2i", 0.1348, 0.3392, 0.9039], ["O", "2i", 0.1861, 0.807, 0.5848], ["O", "2i", 0.2019, 0.326, 0.2376], ["O", "2i", 0.2452, 0.6211, 0.9129], ["O", "2i", 0.2619, 0.8339, 0.2732], ["O", "2i", 0.389, 0.4143, 0.584], ["O", "2i", 0.4383, 0.7635, 0.7595], ["O", "2i", 0.4628, 0.7779, 0.0891], ["O", "2i", 0.4683, 0.9681, 0.2361]], "relaxed_in": "r²SCAN+U (U = 2.7 eV on Mo)", "starting_structure": "a calculated one from the Materials Cloud three-dimensional crystals database, as copied in the data set Massive Atomic Diversity"}, "ground_state": {"method": "r²SCAN+U", "program": "dft", "energy_above_hull_meV_per_atom": 0, "band_gap_eV": 1.34, "magnetic_order": "ferrimagnetic"}, "notes_on_the_results": {"notes": ["With 2% less and more volume (steps of 0.02 in ln V), and the shape and atoms relaxed, in the same magnetic order, the pressure changes by +0.98 and −1.07 GPa, which is a bulk modulus of 51.3 GPa. Each 1% of volume changes a by 0.50%, b by 0.48% and c by 0.15%, and the angles too.", "The r²SCAN+U gap changes by +43 meV when squeezed and by −56 meV when stretched. Those make no single slope. The squeezed side alone gives a dE/d ln V of −2.17 eV and the stretched side −2.82, and neither counts as a result.", "The least direct gap changes by +42 meV when squeezed and by −35 meV when stretched, so its dE/d ln V is −1.92 eV and its dE/dP is 37.4 meV per GPa.", "The integral of the spin density's size, which is 0.29 μB per atom, changes by +0.01% when squeezed and by 0.00% when stretched, so d ln m/d ln V is 0.00. The net moment doesn't change.", "The remaining notes are on the crystal's structure and ground state.", "The crystal's relaxation began in space group R-3c with 36 atoms in the primitive cell, and didn't keep that symmetry.", "Against the structure on which the magnetic orders were first compared, the lowest one's relaxation strains the crystal by up to 1.7% and shifts atoms by up to 0.31 Å."]}, "run_times": {"this_property": ["r²SCAN+U relaxation in a fixed cell, 11 runs (72 atoms, 48 k-points, spin-polarised): from 7.2 min (6 steps) to 21 min (9 steps) on 16 vCPUs (AMD EPYC), summing to 2.2 h.", "r²SCAN+U single point, 3 runs (36 atoms, 100 k-points, spin-polarised): 48 to 93 s each on 16 vCPUs (AMD EPYC), summing to 3.2 min.", "r²SCAN+U single point with band energies, 3 runs (36 atoms, 100 k-points, spin-polarised): from 69 s to 2.2 min (both of those: bands at 51 k-points) on 16 vCPUs (AMD EPYC), summing to 4.8 min.", "Together these used 37 vCPU-hours."]}}